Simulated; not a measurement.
{"formula": "K3PH6", "space_group": "Cmc2_1", "property": "effective masses", "method": {"name": "r²SCAN without spin–orbit coupling or phonons, as the bare bands' conductivity masses, averaged over each edge's carriers at 300 K", "program": "The DFT code and BoltzTraP2 26.3.1", "known_error": "In our tests against HSE06 with spin–orbit coupling, r²SCAN's mean masses were 8% off for the electrons of 12 semiconductors and 13% off for the holes of nine, which were mostly too light."}, "notes": ["A carrier's mass is the harmonic mean over directions.", "The distance to the next band is the least at one k-point, among the states within 0.1 eV of the edge.", "Coordinates of k are in the reciprocal axes of the conventional cell.", "The remaining notes are on the crystal's structure and ground state.", "The gap in r²SCAN is typically 20 to 30% too narrow, by our tests."], "values": {"electron_mass_mₑ": 1.1, "electron_masses_by_direction_mₑ": {"along c": 0.82, "along b": 1.2, "along a": 1.5}, "electron_density_of_states_mass_mₑ": 1.8, "effective_density_of_conduction_states_at_300_K_per_cm3": 5.9e+19, "conduction_bottom_at": "zone-boundary point k = (0, 0, 0.5)", "distance_to_the_next_conduction_band_eV": 0.0, "hole_mass_mₑ": 2.7, "hole_masses_by_direction_mₑ": {"along b": 1.3, "along c": 3.8, "along a": 18}, "hole_density_of_states_mass_mₑ": 4.4, "effective_density_of_valence_states_at_300_K_per_cm3": 2.3e+20, "valence_top_at": "zone-boundary point k = (1, 0, 0)", "distance_to_the_next_valence_band_eV": 0.1}, "structure": {"cell": {"a": 11.638, "b": 8.989, "c": 7.14}, "sites": [["K", "4a", 0, 0.0013, 0], ["K", "8b", 0.1972, 0.3756, 0.4061], ["P", "4a", 0, 0.3269, 0.7498], ["H", "4a", 0, 0.2758, 0.2293], ["H", "4a", 0, 0.3591, 0.2166], ["H", "8b", 0.0886, 0.3145, 0.8866], ["H", "8b", 0.1766, 0.0928, 0.2398]], "relaxed_in": "r²SCAN", "starting_structure": "a calculated one from the Alexandria database"}, "ground_state": {"method": "r²SCAN", "program": "dft", "energy_above_hull_meV_per_atom": 38, "magnetic_order": "none"}, "notes_on_the_results": {"notes": ["Two bands meet at the conduction bottom, to within 5 meV."]}, "run_times": {"this_property": ["r²SCAN single point with band energies, 5 runs (20 atoms, 36 k-points): from 10 s (bands at 32 k-points) to 29 s (bands at 320 k-points) on 16 vCPUs (Intel Xeon), summing to 94 s.", "r²SCAN single point with band energies (20 atoms, 36 k-points, bands at 1 k-point): 10 s on 4 vCPUs (Intel Xeon).", "BoltzTraP2, band interpolation and Boltzmann transport (20 atoms, 4 bands, 447 irreducible k-points): 3 s on 4 vCPUs (Intel Xeon).", "Together these used 26 vCPU-minutes."]}}